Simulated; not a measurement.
{"formula": "LiYF4", "space_group": "I4_1/a", "property": "the electronic and static permittivities, Born charges and optical vibrations at Γ", "method": {"name": "the dielectric response, starting from the crystal as relaxed in PBE+D3", "program": "our DFT code", "run_in": "PBE+D3", "as_run": ["Our DFT code calculated the response to a field and the vibrations at Γ by perturbation theory in PBE+D3, for the relaxed crystal."], "by_quantity": ["birefringence: PBE+D3, of the electrons alone, at long wavelengths; in size", "refractive index: PBE+D3, of the electrons alone, at long wavelengths"], "in_general": "Perturbation theory gives the electronic permittivity and, except in most magnets, the Born charges. Where it can't take the ground state's functional, another stands in. Harmonic vibrations give the ions' part. Against measurements, r²SCAN's electronic permittivity was typically 5% off (HSE06's 2%), at worst 31% high or 66% low, and the top frequency 3%. Across 120 crystals, r²SCAN's static permittivity was typically 4% off below 20, and 21% above. Our DFT code gives the electrons' response and force constants. A repeat uses VASP. Our own scripts take slopes where runs give only forces or Berry phases, impose symmetry and sum rules, find the modes, and apply Gonze and Lee's formulas."}, "notes": ["Our DFT code calculated the response to a field and the vibrations at Γ by perturbation theory in PBE+D3, for the relaxed crystal."], "values": {"electronic_permittivity": 2.34, "static_permittivity": 8.3, "refractive_index": 1.529, "birefringence": 0.033, "lowest_optical_vibration_at_Γ_in_cm⁻¹": 140, "highest_vibration_at_Γ_without_the_longitudinal_shift_in_cm⁻¹": 457, "highest_vibration_at_Γ_with_the_longitudinal_shift_in_cm⁻¹": 570}, "structure": {"origin_choice": 2, "cell": {"a": 5.183, "c": 10.768}, "sites": [["Li", "4a", 0, 0.25, 0.125], ["Y", "4b", 0, 0.25, 0.625], ["F", "16f", 0.1647, 0.0304, 0.7941]], "relaxed_in": "PBE+D3", "starting_structure": "a measured one from the Crystallography Open Database"}, "notes_on_the_results": {"notes": ["Electronic permittivity ε∞, with the ions held: 2.30 in the plane of a and b and 2.40 along c, with a mean of 2.34. Well below the gap and above the vibrations, the mean gives a refractive index of 1.529, and the birefringence is 0.033, with the higher index for a field along c.", "Born charges in e, as means over directions: Li +1.11, Y +3.57, F −1.17 (principal values −1.60, −1.17 and −0.74).", "Static permittivity, with the ions free and the cell held: 8.23 in the plane of a and b and 8.53 along c, with a mean of 8.33. Of the 5.99 that the ions add to the mean, 1.85 comes from the vibration at 140 cm⁻¹ (kinetic energy 88% F), 0.81 from that at 198 cm⁻¹ (83% F) and 0.75 from that at 280 cm⁻¹ (80% F and 16% Y). The polar vibrations' mean frequency, weighted by what each adds and taken over inverse squares, is 200 cm⁻¹.", "Optical vibrations at Γ, without the longitudinal shift, run from 140 to 457 cm⁻¹, and number 33. The lowest one's kinetic energy is 88% F, and the highest one's 66% Li and 34% F. With the field that a long polar wave brings, the highest frequency in any direction is 570 cm⁻¹, and that vibration's kinetic energy is 55% Li and 36% F."]}, "run_times": {"this_calculation": ["Our DFT code, PBE+D3 DFPT Γ-point phonons, permittivity and Born charges with their ground state (12 atoms, 75 k-points): 25 s on 16 vCPUs (AMD EPYC)."]}}